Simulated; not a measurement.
{"series": "insertion in a surface bond, as the face changes (reaction: GeH₂(g) + H* → GeH₃*; crystal: Ge; cover of the other sites: H; at a surface Ge atom)", "what_changes": "the face", "about": "These values are gathered from the members' own records, and the series may have further members that aren't given here. A pair of members is compared in the methods that have both. The methods disagree on it if two put it in opposite orders, each by more than any stated margin, and it's otherwise too close to tell if one is within that margin. Signs are counted likewise. A percentage is null where the mean size is within the margin. Agreement between methods doesn't show that they're right.", "quantities": [{"quantity": "the barrier from the lowest earlier minimum on the surface to the saddle, in eV", "methods_and_checks": ["Plane-wave PAW DFT on slabs in the DFT code, with no zero-point terms. A learned potential proposed the structures, r²SCAN+rVV10 converged them, and any other method is a single point on those. This sort of step hasn't been checked against measurements. Where 17 of our saddles' energies from the gas were set against experiments, mostly for small molecules on silicon and metals, r²SCAN+rVV10 was off by 0.38 eV on average (70% of their mean size), and too low in 16. On the same structures the error was 0.30 eV (55%) in rev-vdW-DF2, 0.28 eV (51%) in RPBE. RPBE has no dispersion term, so can put a state that dispersion binds, as it does a large adsorbed molecule, far too high. The methods' agreement is therefore also counted without it. A value “on a cluster” is a hybrid's on the slab, corrected to the named method on a cluster that is cut from it, and so isn't independent of that hybrid's."], "members": [{"member": "(001)-2×1", "note": "A path with no barrier was found."}, {"member": "(110)", "r²SCAN+rVV10": 0.06, "CCSD(T) on a cluster": 0.1, "HSE06-D3(BJ)": 0.1, "rev-vdW-DF2": 0.08, "RPBE": 0.13, "ωB97M-V": 0.19}, {"member": "(111)", "note": "Its own record lists a doubt.", "r²SCAN+rVV10": 0.03, "CCSD(T) on a cluster": 0.1, "HSE06-D3(BJ)": 0.07, "rev-vdW-DF2": 0.04, "RPBE": 0.04, "ωB97M-V": 0.14}], "agreement": {"margin": 0.03, "all methods but CCSD(T) on a cluster and RPBE": {"on_each_member's_sign": {"agree": 1, "disagree": 0, "too_close_to_tell": 1}, "on_each_pair's_order": {"agree": 0, "disagree": 0, "too_close_to_tell": 1}}, "all methods": {"on_each_member's_sign": {"agree": 1, "disagree": 0, "too_close_to_tell": 1}, "on_each_pair's_order": {"agree": 0, "disagree": 0, "too_close_to_tell": 1}}, "HSE06-D3(BJ) against r²SCAN+rVV10": {"on_each_member's_sign": {"agree": 1, "disagree": 0, "too_close_to_tell": 1}, "on_each_pair's_order": {"agree": 0, "disagree": 0, "too_close_to_tell": 1}, "mean_difference": 0.04, "mean_absolute_difference_as_percent_of_the_mean_size": 88.9, "mean_absolute_difference_in_changes_between_members_as_percent_of_their_mean_size": null}, "rev-vdW-DF2 against r²SCAN+rVV10": {"on_each_member's_sign": {"agree": 1, "disagree": 0, "too_close_to_tell": 1}, "on_each_pair's_order": {"agree": 0, "disagree": 0, "too_close_to_tell": 1}, "mean_difference": 0.015, "mean_absolute_difference_as_percent_of_the_mean_size": 33.3, "mean_absolute_difference_in_changes_between_members_as_percent_of_their_mean_size": null}, "ωB97M-V against r²SCAN+rVV10": {"on_each_member's_sign": {"agree": 1, "disagree": 0, "too_close_to_tell": 1}, "on_each_pair's_order": {"agree": 0, "disagree": 0, "too_close_to_tell": 1}, "mean_difference": 0.12, "mean_absolute_difference_as_percent_of_the_mean_size": 266.7, "mean_absolute_difference_in_changes_between_members_as_percent_of_their_mean_size": null}, "CCSD(T) on a cluster against r²SCAN+rVV10": {"on_each_member's_sign": {"agree": 1, "disagree": 0, "too_close_to_tell": 1}, "on_each_pair's_order": {"agree": 0, "disagree": 0, "too_close_to_tell": 1}, "mean_difference": 0.055, "mean_absolute_difference_as_percent_of_the_mean_size": 122.2, "mean_absolute_difference_in_changes_between_members_as_percent_of_their_mean_size": null}, "RPBE against r²SCAN+rVV10": {"on_each_member's_sign": {"agree": 1, "disagree": 0, "too_close_to_tell": 1}, "on_each_pair's_order": {"agree": 0, "disagree": 0, "too_close_to_tell": 1}, "mean_difference": 0.04, "mean_absolute_difference_as_percent_of_the_mean_size": 88.9, "mean_absolute_difference_in_changes_between_members_as_percent_of_their_mean_size": null}}}, {"quantity": "the largest rise on the whole way from the reactants to the products, any desorption included, in eV", "methods_and_checks": ["Plane-wave PAW DFT on slabs in the DFT code, with no zero-point terms. A learned potential proposed the structures, r²SCAN+rVV10 converged them, and any other method is a single point on those. This sort of step hasn't been checked against measurements. Where 17 of our saddles' energies from the gas were set against experiments, mostly for small molecules on silicon and metals, r²SCAN+rVV10 was off by 0.38 eV on average (70% of their mean size), and too low in 16. On the same structures the error was 0.30 eV (55%) in rev-vdW-DF2, 0.28 eV (51%) in RPBE. RPBE has no dispersion term, so can put a state that dispersion binds, as it does a large adsorbed molecule, far too high. The methods' agreement is therefore also counted without it. A value “on a cluster” is a hybrid's on the slab, corrected to the named method on a cluster that is cut from it, and so isn't independent of that hybrid's."], "members": [{"member": "(001)-2×1", "note": "A path with no barrier was found. The rise from the adsorbed complex is unknown."}, {"member": "(110)", "r²SCAN+rVV10": 0.06, "CCSD(T) on a cluster": 0.1, "HSE06-D3(BJ)": 0.1, "rev-vdW-DF2": 0.08, "RPBE": 0.13, "ωB97M-V": 0.19}, {"member": "(111)", "note": "Its own record lists a doubt.", "r²SCAN+rVV10": 0.03, "CCSD(T) on a cluster": 0.1, "HSE06-D3(BJ)": 0.07, "rev-vdW-DF2": 0.04, "RPBE": 0.04, "ωB97M-V": 0.14}], "agreement": {"margin": 0.03, "all methods but CCSD(T) on a cluster and RPBE": {"on_each_member's_sign": {"agree": 1, "disagree": 0, "too_close_to_tell": 1}, "on_each_pair's_order": {"agree": 0, "disagree": 0, "too_close_to_tell": 1}}, "all methods": {"on_each_member's_sign": {"agree": 1, "disagree": 0, "too_close_to_tell": 1}, "on_each_pair's_order": {"agree": 0, "disagree": 0, "too_close_to_tell": 1}}, "HSE06-D3(BJ) against r²SCAN+rVV10": {"on_each_member's_sign": {"agree": 1, "disagree": 0, "too_close_to_tell": 1}, "on_each_pair's_order": {"agree": 0, "disagree": 0, "too_close_to_tell": 1}, "mean_difference": 0.04, "mean_absolute_difference_as_percent_of_the_mean_size": 88.9, "mean_absolute_difference_in_changes_between_members_as_percent_of_their_mean_size": null}, "rev-vdW-DF2 against r²SCAN+rVV10": {"on_each_member's_sign": {"agree": 1, "disagree": 0, "too_close_to_tell": 1}, "on_each_pair's_order": {"agree": 0, "disagree": 0, "too_close_to_tell": 1}, "mean_difference": 0.015, "mean_absolute_difference_as_percent_of_the_mean_size": 33.3, "mean_absolute_difference_in_changes_between_members_as_percent_of_their_mean_size": null}, "ωB97M-V against r²SCAN+rVV10": {"on_each_member's_sign": {"agree": 1, "disagree": 0, "too_close_to_tell": 1}, "on_each_pair's_order": {"agree": 0, "disagree": 0, "too_close_to_tell": 1}, "mean_difference": 0.12, "mean_absolute_difference_as_percent_of_the_mean_size": 266.7, "mean_absolute_difference_in_changes_between_members_as_percent_of_their_mean_size": null}, "CCSD(T) on a cluster against r²SCAN+rVV10": {"on_each_member's_sign": {"agree": 1, "disagree": 0, "too_close_to_tell": 1}, "on_each_pair's_order": {"agree": 0, "disagree": 0, "too_close_to_tell": 1}, "mean_difference": 0.055, "mean_absolute_difference_as_percent_of_the_mean_size": 122.2, "mean_absolute_difference_in_changes_between_members_as_percent_of_their_mean_size": null}, "RPBE against r²SCAN+rVV10": {"on_each_member's_sign": {"agree": 1, "disagree": 0, "too_close_to_tell": 1}, "on_each_pair's_order": {"agree": 0, "disagree": 0, "too_close_to_tell": 1}, "mean_difference": 0.04, "mean_absolute_difference_as_percent_of_the_mean_size": 88.9, "mean_absolute_difference_in_changes_between_members_as_percent_of_their_mean_size": null}}}, {"quantity": "the saddle's energy from the gas, in eV", "methods_and_checks": ["Plane-wave PAW DFT on slabs in the DFT code, with no zero-point terms. A learned potential proposed the structures, r²SCAN+rVV10 converged them, and any other method is a single point on those. This sort of step hasn't been checked against measurements. Where 17 of our saddles' energies from the gas were set against experiments, mostly for small molecules on silicon and metals, r²SCAN+rVV10 was off by 0.38 eV on average (70% of their mean size), and too low in 16. On the same structures the error was 0.30 eV (55%) in rev-vdW-DF2, 0.28 eV (51%) in RPBE. RPBE has no dispersion term, so can put a state that dispersion binds, as it does a large adsorbed molecule, far too high. The methods' agreement is therefore also counted without it. A value “on a cluster” is a hybrid's on the slab, corrected to the named method on a cluster that is cut from it, and so isn't independent of that hybrid's."], "members": [{"member": "(001)-2×1", "note": "A path with no barrier was found."}, {"member": "(110)", "r²SCAN+rVV10": -0.95, "CCSD(T) on a cluster": -0.63, "HSE06-D3(BJ)": -0.93, "rev-vdW-DF2": -0.84, "RPBE": -0.35, "ωB97M-V": -0.5}, {"member": "(111)", "note": "Its own record lists a doubt.", "r²SCAN+rVV10": -0.85, "CCSD(T) on a cluster": -0.53, "HSE06-D3(BJ)": -0.84, "rev-vdW-DF2": -0.71, "RPBE": -0.28, "ωB97M-V": -0.47}], "agreement": {"margin": 0.03, "all methods but CCSD(T) on a cluster and RPBE": {"on_each_member's_sign": {"agree": 2, "disagree": 0}, "on_each_pair's_order": {"agree": 0, "disagree": 0, "too_close_to_tell": 1}}, "all methods": {"on_each_member's_sign": {"agree": 2, "disagree": 0}, "on_each_pair's_order": {"agree": 0, "disagree": 0, "too_close_to_tell": 1}}, "HSE06-D3(BJ) against r²SCAN+rVV10": {"on_each_member's_sign": {"agree": 2, "disagree": 0}, "on_each_pair's_order": {"agree": 1, "disagree": 0}, "mean_difference": 0.015, "mean_absolute_difference_as_percent_of_the_mean_size": 1.7, "mean_absolute_difference_in_changes_between_members_as_percent_of_their_mean_size": 10.0}, "rev-vdW-DF2 against r²SCAN+rVV10": {"on_each_member's_sign": {"agree": 2, "disagree": 0}, "on_each_pair's_order": {"agree": 1, "disagree": 0}, "mean_difference": 0.125, "mean_absolute_difference_as_percent_of_the_mean_size": 13.9, "mean_absolute_difference_in_changes_between_members_as_percent_of_their_mean_size": 30.0}, "ωB97M-V against r²SCAN+rVV10": {"on_each_member's_sign": {"agree": 2, "disagree": 0}, "on_each_pair's_order": {"agree": 0, "disagree": 0, "too_close_to_tell": 1}, "mean_difference": 0.415, "mean_absolute_difference_as_percent_of_the_mean_size": 46.1, "mean_absolute_difference_in_changes_between_members_as_percent_of_their_mean_size": 70.0}, "CCSD(T) on a cluster against r²SCAN+rVV10": {"on_each_member's_sign": {"agree": 2, "disagree": 0}, "on_each_pair's_order": {"agree": 1, "disagree": 0}, "mean_difference": 0.32, "mean_absolute_difference_as_percent_of_the_mean_size": 35.6, "mean_absolute_difference_in_changes_between_members_as_percent_of_their_mean_size": 0.0}, "RPBE against r²SCAN+rVV10": {"on_each_member's_sign": {"agree": 2, "disagree": 0}, "on_each_pair's_order": {"agree": 1, "disagree": 0}, "mean_difference": 0.585, "mean_absolute_difference_as_percent_of_the_mean_size": 65.0, "mean_absolute_difference_in_changes_between_members_as_percent_of_their_mean_size": 30.0}}}, {"quantity": "the adsorption energy, in eV", "methods_and_checks": ["Plane-wave PAW DFT on slabs in the DFT code, with no zero-point terms. A learned potential proposed the structures, r²SCAN+rVV10 converged them, and any other method is a single point on those. This sort of step hasn't been checked against measurements. Where 17 of our saddles' energies from the gas were set against experiments, mostly for small molecules on silicon and metals, r²SCAN+rVV10 was off by 0.38 eV on average (70% of their mean size), and too low in 16. On the same structures the error was 0.30 eV (55%) in rev-vdW-DF2, 0.28 eV (51%) in RPBE. RPBE has no dispersion term, so can put a state that dispersion binds, as it does a large adsorbed molecule, far too high. The methods' agreement is therefore also counted without it. A value “on a cluster” is a hybrid's on the slab, corrected to the named method on a cluster that is cut from it, and so isn't independent of that hybrid's."], "members": [{"member": "(001)-2×1", "r²SCAN+rVV10": -1.07, "CCSD(T) on a cluster": -0.87, "HSE06-D3(BJ)": -1.12, "rev-vdW-DF2": -0.98, "RPBE": -0.43, "ωB97M-V": -0.85}, {"member": "(110)", "r²SCAN+rVV10": -1.01, "CCSD(T) on a cluster": -0.73, "HSE06-D3(BJ)": -1.03, "rev-vdW-DF2": -0.92, "RPBE": -0.48, "ωB97M-V": -0.69}, {"member": "(111)", "note": "Its own record lists a doubt.", "r²SCAN+rVV10": -0.88, "CCSD(T) on a cluster": -0.63, "HSE06-D3(BJ)": -0.91, "rev-vdW-DF2": -0.75, "RPBE": -0.31, "ωB97M-V": -0.6}], "agreement": {"margin": 0.03, "all methods but CCSD(T) on a cluster and RPBE": {"on_each_member's_sign": {"agree": 3, "disagree": 0}, "on_each_pair's_order": {"agree": 3, "disagree": 0}}, "all methods": {"on_each_member's_sign": {"agree": 3, "disagree": 0}, "on_each_pair's_order": {"agree": 2, "disagree": 1}}, "HSE06-D3(BJ) against r²SCAN+rVV10": {"on_each_member's_sign": {"agree": 3, "disagree": 0}, "on_each_pair's_order": {"agree": 3, "disagree": 0}, "mean_difference": -0.0333, "mean_absolute_difference_as_percent_of_the_mean_size": 3.4, "mean_absolute_difference_in_changes_between_members_as_percent_of_their_mean_size": 15.8}, "rev-vdW-DF2 against r²SCAN+rVV10": {"on_each_member's_sign": {"agree": 3, "disagree": 0}, "on_each_pair's_order": {"agree": 3, "disagree": 0}, "mean_difference": 0.103, "mean_absolute_difference_as_percent_of_the_mean_size": 10.5, "mean_absolute_difference_in_changes_between_members_as_percent_of_their_mean_size": 21.1}, "ωB97M-V against r²SCAN+rVV10": {"on_each_member's_sign": {"agree": 3, "disagree": 0}, "on_each_pair's_order": {"agree": 3, "disagree": 0}, "mean_difference": 0.273, "mean_absolute_difference_as_percent_of_the_mean_size": 27.7, "mean_absolute_difference_in_changes_between_members_as_percent_of_their_mean_size": 52.6}, "CCSD(T) on a cluster against r²SCAN+rVV10": {"on_each_member's_sign": {"agree": 3, "disagree": 0}, "on_each_pair's_order": {"agree": 3, "disagree": 0}, "mean_difference": 0.243, "mean_absolute_difference_as_percent_of_the_mean_size": 24.7, "mean_absolute_difference_in_changes_between_members_as_percent_of_their_mean_size": 42.1}, "RPBE against r²SCAN+rVV10": {"on_each_member's_sign": {"agree": 3, "disagree": 0}, "on_each_pair's_order": {"agree": 2, "disagree": 1}, "mean_difference": 0.58, "mean_absolute_difference_as_percent_of_the_mean_size": 58.8, "mean_absolute_difference_in_changes_between_members_as_percent_of_their_mean_size": 57.9}}}, {"quantity": "the reaction energy, in eV", "methods_and_checks": ["Plane-wave PAW DFT on slabs in the DFT code, with no zero-point terms. A learned potential proposed the structures, r²SCAN+rVV10 converged them, and any other method is a single point on those. This sort of step hasn't been checked against measurements. Where 17 of our saddles' energies from the gas were set against experiments, mostly for small molecules on silicon and metals, r²SCAN+rVV10 was off by 0.38 eV on average (70% of their mean size), and too low in 16. On the same structures the error was 0.30 eV (55%) in rev-vdW-DF2, 0.28 eV (51%) in RPBE. RPBE has no dispersion term, so can put a state that dispersion binds, as it does a large adsorbed molecule, far too high. The methods' agreement is therefore also counted without it. A value “on a cluster” is a hybrid's on the slab, corrected to the named method on a cluster that is cut from it, and so isn't independent of that hybrid's."], "members": [{"member": "(001)-2×1", "r²SCAN+rVV10": -2.41, "CCSD(T) on a cluster": -2.25, "HSE06-D3(BJ)": -2.44, "rev-vdW-DF2": -2.13, "RPBE": -1.81, "ωB97M-V": -2.15}, {"member": "(110)", "r²SCAN+rVV10": -2.35, "CCSD(T) on a cluster": -2.2, "HSE06-D3(BJ)": -2.39, "rev-vdW-DF2": -2.06, "RPBE": -1.64, "ωB97M-V": -2.1}, {"member": "(111)", "note": "Its own record lists a doubt.", "r²SCAN+rVV10": -2.41, "CCSD(T) on a cluster": -2.25, "HSE06-D3(BJ)": -2.45, "rev-vdW-DF2": -2.13, "RPBE": -1.76, "ωB97M-V": -2.15}], "agreement": {"margin": 0.03, "all methods but CCSD(T) on a cluster and RPBE": {"on_each_member's_sign": {"agree": 3, "disagree": 0}, "on_each_pair's_order": {"agree": 2, "disagree": 0, "too_close_to_tell": 1}}, "all methods": {"on_each_member's_sign": {"agree": 3, "disagree": 0}, "on_each_pair's_order": {"agree": 2, "disagree": 0, "too_close_to_tell": 1}}, "HSE06-D3(BJ) against r²SCAN+rVV10": {"on_each_member's_sign": {"agree": 3, "disagree": 0}, "on_each_pair's_order": {"agree": 2, "disagree": 0, "too_close_to_tell": 1}, "mean_difference": -0.0367, "mean_absolute_difference_as_percent_of_the_mean_size": 1.5, "mean_absolute_difference_in_changes_between_members_as_percent_of_their_mean_size": 16.7}, "rev-vdW-DF2 against r²SCAN+rVV10": {"on_each_member's_sign": {"agree": 3, "disagree": 0}, "on_each_pair's_order": {"agree": 2, "disagree": 0, "too_close_to_tell": 1}, "mean_difference": 0.283, "mean_absolute_difference_as_percent_of_the_mean_size": 11.9, "mean_absolute_difference_in_changes_between_members_as_percent_of_their_mean_size": 16.7}, "ωB97M-V against r²SCAN+rVV10": {"on_each_member's_sign": {"agree": 3, "disagree": 0}, "on_each_pair's_order": {"agree": 2, "disagree": 0, "too_close_to_tell": 1}, "mean_difference": 0.257, "mean_absolute_difference_as_percent_of_the_mean_size": 10.7, "mean_absolute_difference_in_changes_between_members_as_percent_of_their_mean_size": 16.7}, "CCSD(T) on a cluster against r²SCAN+rVV10": {"on_each_member's_sign": {"agree": 3, "disagree": 0}, "on_each_pair's_order": {"agree": 2, "disagree": 0, "too_close_to_tell": 1}, "mean_difference": 0.157, "mean_absolute_difference_as_percent_of_the_mean_size": 6.6, "mean_absolute_difference_in_changes_between_members_as_percent_of_their_mean_size": 16.7}, "RPBE against r²SCAN+rVV10": {"on_each_member's_sign": {"agree": 3, "disagree": 0}, "on_each_pair's_order": {"agree": 2, "disagree": 0, "too_close_to_tell": 1}, "mean_difference": 0.653, "mean_absolute_difference_as_percent_of_the_mean_size": 27.3, "mean_absolute_difference_in_changes_between_members_as_percent_of_their_mean_size": 183.3}}}]}